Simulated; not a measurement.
{"formula": "VNiPd4", "space_group": "C2/m", "property": "Bader charges", "method": {"name": "r²SCAN, with Bader's analysis of the density", "program": "our DFT code", "known_error": "In our tests on over 100 crystals, our DFT code's and VASP's mean charges of an element differed by 0.01 e in the median, and by about 0.3 e at most, in perchlorates, where our DFT code's match a calculation with all the electrons."}, "notes": ["Sites are numbered by element in the order of the structure's list, and are given only where an element's atoms differ by 0.05 e or more.", "A Bader charge is not an oxidation state: in a salt it's usually smaller, and in an alloy it also counts how the atoms share the space.", "Our own script averages the atoms' charges, and gives any maximum of the density on a bond between two like atoms of a non-metal or metalloid to those atoms.", "Electrons between the atoms, as in an electride, count as an atom's unless the density has a maximum there.", "The remaining notes are on the crystal's structure and ground state.", "r²SCAN can give a metal moments that are too large, or that the real one lacks, and can choose the wrong order."], "values": {"mean_charges_e": {"V": 1.26, "Ni": 0.17, "Pd": -0.36}, "charges_of_unlike_sites_e": {"Pd1": -0.4, "Pd2": -0.32}, "mean_basin_volumes_Å3": {"V": 10.0, "Ni": 11.6, "Pd": 15.7}}, "structure": {"cell": {"a": 4.622, "b": 8.304, "c": 4.61, "beta": 107.68}, "sites": [["V", "2a", 0, 0, 0], ["Ni", "2d", 0, 0.5, 0.5], ["Pd", "4g", 0, 0.3392, 0], ["Pd", "4h", 0, 0.1615, 0.5]], "relaxed_in": "r²SCAN", "starting_structure": "a calculated one from the Alexandria database"}, "ground_state": {"method": "r²SCAN", "program": "our DFT code", "energy_above_hull_meV_per_atom": 63, "magnetic_order": "ferrimagnetic"}, "run_times": {"this_property": ["Our DFT code, r²SCAN single point with Bader charges (6 atoms, 972 k-points, spin-polarised): 77 s on 16 vCPUs (AMD EPYC)."]}}